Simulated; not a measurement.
{"formula": "MnCo5", "space_group": "P4/mmm", "property": "optical response and colour of a metal", "method": {"name": "r²SCAN", "program": "dft", "known_error": "In our tests on 21 metals, its reflectance near 633 nm missed the measured one by 4 percentage points in the median, but by 19 to 28 in copper, TiN and AuAl₂, and in an earlier test by 38 in VN."}, "notes": ["The spectrum is that of independent particles, without local fields or spin–orbit coupling. The free electrons' damping isn't calculated, but taken as 0.1 eV. The transitions between bands are smeared by 0.1 eV, and their lifetimes, which would smooth peaks and dips, are left out.", "A reflectance is a flat surface's at normal incidence, and the colour is that of its mirror reflection in daylight. They and ε are means over polarisations. The film is free-standing and has that mean ε, and the sunlight is AM1.5G. The sphere is far smaller than the wavelength, and a value for a range is a mean over photon energy. The dip is the lowest clear local minimum from 390 to 750 nm, and its place is only rough.", "These are the figures of the magnetic order that is given, and can change much with that order. The plasma energy and colour can be far off if the moments are false.", "The lowest plasmon is taken as the first energy at which ε₁ rises through zero with an ε₂ under 2, or under 5 if that zero is sharp. The strongest peak of energy loss can lie far higher. Over 8 eV ε₁ often grazes zero, so the plasmon can be many eV wide, and another zero could have counted. Its energy hasn't been tested against measurement.", "The remaining notes are on the crystal's structure and ground state.", "r²SCAN puts the magnetic metals Cr, Fe and Co too low in energy beside many of their compounds, so one that has been made can seem unstable, most of all where that element is among its competing phases.", "r²SCAN can give a metal moments that are too large, or that the real one lacks, and can choose the wrong order."], "caution": "The crystal's structure or ground state is in some doubt; see the notes after the results.", "values": {"unscreened_plasma_energy_of_free_electrons_eV": 6.19, "polarisation_of_plasmon_and_onset": "none, as they are those of the mean ε", "lowest_plasmon_eV": 15.43, "interband_onset_eV": null, "reflectance_percent": {"450 nm": 55, "550 nm": 53, "633 nm": 54, "650 nm": 55}, "permittivity_at_633_nm": {"ε1": -2.0, "ε2": 18}, "dip_in_reflectance": {"wavelength_nm": 520, "reflectance_percent": 53}, "interband_ε2": {"0.5 eV": 66, "0.75 eV": 36, "1 eV": 23, "1.25 eV": 18, "1.5 eV": 19, "2 eV": 18, "3 eV": 17, "5 eV": 5.4}, "plasmonic_quality_−ε1/ε2_at_633_nm": 0.11, "colour_CIELAB": {"L*": 78, "a*": 1, "b*": -1, "C*": 2}, "sunlight_absorbed_by_an_opaque_piece_percent": 35, "daylight_through_a_10_nm_film_percent": 24, "width_of_hyperbolic_range_eV": 0.0, "absorption_of_a_small_sphere_in_water_um2_per_um3": {"400 to 700 nm": 14, "700 to 1350 nm": 5.5}, "mean_interband_ε2_from_800_to_2500_nm": 29}, "structure": {"cell": {"a": 2.824, "c": 8.549}, "sites": [["Mn", "1a", 0, 0, 0], ["Co", "1d", 0.5, 0.5, 0.5], ["Co", "2g", 0, 0, 0.3367], ["Co", "2h", 0.5, 0.5, 0.1776]], "relaxed_in": "r²SCAN", "starting_structure": "a calculated one from the Alexandria database"}, "ground_state": {"method": "r²SCAN", "program": "dft", "energy_above_hull_meV_per_atom": 6, "magnetic_order": "ferromagnetic"}, "notes_on_the_results": {"notes": ["The free electrons' plasma energy is 6.19 eV (6.2 across c and 6.1 along c). The mean ε₁ first rises through zero at 8.85 eV, but with an ε₂ of 2.4 that is too damped to count as a plasmon. With such a loss a zero counts only if its width is under a fifth of its energy, and this one's width is 3.51 eV. The lowest zero that is sharp, or has little loss, is the plasmon at 15.43 eV.", "The mean ε₂ of the transitions between bands is already over 1 at 0.3 eV, the lowest energy that is looked at, so no onset is given. A clear window, in which it stays under 1 just above the plasmon, is looked for only where the plasmon lies under 5 eV.", "At 633 nm, depending on the polarisation, it reflects 56% across c and 51% along c, a contrast of 5 points.", "The absorption of a small sphere of it in water has no strong, clear peak between 0.5 and 5 eV, but rises to 100 μm² per μm³ by 5 eV. The sphere's plasmon needs ε₁ near −3.5 and a small ε₂.", "From 2.06 eV to 2.62 eV, ε₁ is negative for one polarisation and positive for another. But to count as hyperbolic it has to be larger in size than ε₂ in both, and no such range is 0.05 eV wide. Within that stretch it comes nearest at 2.26 eV, where ε is −3.0 + 18i across c and 2.8 + 17i along c.", "The remaining notes are on the crystal's structure and ground state.", "The crystal's relaxation moved far from the starting structure."]}, "run_times": {"this_property": ["r²SCAN single point with independent-particle optics (6 atoms, 1,296 k-points, 324-point k-mesh for the optics, 112 bands, k·p interpolation between the k-points, spin-polarised): 2.2 min on 4 vCPUs (AMD EPYC)."]}}